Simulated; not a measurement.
{"formula": "K2PdAs2", "space_group": "Cmcm", "property": "electronic permittivity and Born charges", "method": {"name": "HSE06 perturbation theory, with the ions held, on the structure from r²SCAN+rVV10", "program": "dft", "known_error": "In our tests of HSE06 on 19 crystals without moments, the electronic permittivity was typically 2% from the measured one, and at worst 35% too low."}, "notes": ["The indices and the reflectance, at normal incidence, hold well below the gap and above the vibrations, and the polarisability is by Clausius and Mossotti's relation. A single permittivity is a mean over directions, and the single index and the reflectance follow from the mean electronic permittivity. The principal indices are listed lowest first, and the birefringence is their spread.", "Tensors have x along a and y in the plane of a and b, and a Born tensor is that of the atom at its site's listed position, with a row for each direction of the field. An element's sites are numbered in the structure's order.", "The structure's stability wasn't tested in HSE06."], "caution": "Some of these results are doubtful; see the notes after them.", "values": {"electronic_permittivity": 7.13, "refractive_index": 2.67, "principal_refractive_indices": [2.462, 2.467, 3.043], "birefringence": 0.581, "reflectance_below_the_gap": 0.207, "electronic_polarisability_Å3_per_formula_unit": 22.0, "electronic_permittivity_tensor": [[6.06, 0, 0], [0, 6.09, 0], [0, 0, 9.26]], "born_charges_e": [{"site": "K1", "mean": 1.27, "tensor": [[0.82, 0, 0], [0, 1.69, 0], [0, 0, 1.3]]}, {"site": "K2", "mean": 1.24, "tensor": [[1.64, 0, 0], [0, 0.83, 0], [0, 0, 1.25]]}, {"site": "Pd", "mean": -0.08, "tensor": [[0.19, 0, 0], [0, -0.14, -0.47], [0, -0.13, -0.29]]}, {"site": "As", "mean": -1.21, "tensor": [[-1.33, 0.67, 0], [1.72, -1.19, 0], [0, 0, -1.13]]}]}, "structure": {"cell": {"a": 6.437, "b": 14.308, "c": 5.954}, "sites": [["K", "4c", 0, 0.2046, 0.25], ["K", "4c", 0, 0.5821, 0.25], ["Pd", "4a", 0, 0, 0], ["As", "8g", 0.1871, 0.8869, 0.25]], "relaxed_in": "r²SCAN+rVV10", "starting_structure": "a calculated one from the Materials Project"}, "ground_state": {"method": "r²SCAN+rVV10", "program": "dft", "energy_above_hull_meV_per_atom": 0, "magnetic_order": "none"}, "notes_on_the_results": {"notes": ["Where the gap without exact exchange is narrow or closed, as it is here, HSE06's electronic permittivity can be far off.", "The remaining notes are on the crystal's structure and ground state.", "At its size, the gap in r²SCAN+rVV10 is typically 20 to 40% too narrow, by our tests, and can be under half the real one."]}, "run_times": {"this_property": ["HSE06 single point (10 atoms, 36 k-points): 19 s on 16 vCPUs (AMD EPYC).", "HSE06 DFPT permittivity and Born charges with their ground state (10 atoms, 36 k-points, further k-points of its own for the field's response): 3.4 min on 32 vCPUs (AMD EPYC).", "Together these used 1.9 vCPU-hours."]}}